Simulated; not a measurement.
{"formula": "LiAl2(OH)6Br", "space_group": "P6_3/mcm", "property": "refractive index and optical absorption", "method": {"name": "r²SCAN+rVV10 by independent particles, moved to HSE06's gap, without excitons, local fields, phonons or spin–orbit coupling", "program": "dft", "known_error": "In our tests on 54 crystals with direct gaps over 1.2 eV, it missed the refractive index measured below the gap by 3% on average, while Abbe numbers were about a quarter too high, and absorption near the edge was often only half the measured."}, "notes": ["Local fields would lower the index and the absorption most for light polarised perpendicular to its layers. In our tests on four layered semiconductors, that index less the one within the layers was 0.2 to 0.6 too high, so a large birefringence may be half the real one, and a small one many times too small or of the wrong sign.", "The remaining notes are on the crystal's structure and ground state.", "The gap in r²SCAN+rVV10 is typically 20 to 30% too narrow, by our tests."], "caution": "Some of these results are doubtful; see the notes after them.", "structure": {"cell": {"a": 5.078, "c": 14.88}, "sites": [["Li", "2b", 0, 0, 0], ["Al", "4d", "1/3", "2/3", 0], ["O", "12k", 0.3653, 0, 0.0653], ["H", "12k", 0.3199, 0, 0.1285], ["Br", "2a", 0, 0, 0.25]], "relaxed_in": "r²SCAN+rVV10", "starting_structure": "a calculated one from the Materials Project"}, "values": {"refractive_index_at_long_wavelengths": 1.57, "electronic_permittivity": 2.47, "refractive_index_at_589_nm": 1.59, "refractive_index_at_589_nm_by_polarisation": {"across c": 1.57, "along c": 1.63}, "birefringence_at_long_wavelengths": 0.056, "birefringence_at_589_nm": 0.057, "abbe_number": 53, "onset_of_direct_absorption_at_1_per_μm_eV": 5.95, "onset_above_band_gap_eV": 0.02, "onset_of_direct_absorption_at_10_per_μm_eV": 6.57, "direct_absorption_at_589_nm_per_μm": 0, "efficiency_of_an_ideal_solar_cell_0.5_μm_thick_by_direct_absorption_percent": 0.0}, "ground_state": {"method": "r²SCAN+rVV10", "program": "dft", "energy_above_hull_meV_per_atom": 0, "magnetic_order": "none"}, "notes_on_the_results": {"notes": ["Every transition is moved up by 0.84 eV, which makes the least direct gap 5.93 eV, as in HSE06. That is also its band gap. The calculated cell is nearly 3 copies of a smaller one, whose bands it folds together, so the least direct gap here may be an indirect gap of that smaller cell.", "The transition across r²SCAN+rVV10's least direct gap, at Γ in this cell's folded zone, is allowed: its Kane energy 2|p|²/m is 3.41 eV, as a mean over polarisations (5.1 across c and 0.00 along c). That is summed over the 2 transitions within about 0.03 eV of the lowest.", "Some polarisation reaches 1 per μm at 5.93 eV, and at 6.11 eV all of them do, a spread of 0.17 eV. By axis, it is first reached at 5.93 eV across c and 6.11 eV along c.", "Up to 13 eV, the mean ε₂, smoothed by 0.1 eV, has peaks of 1.5 at 8.0 eV, 3.2 at 9.5 eV and 3.0 at 10.4 eV.", "Spin–orbit coupling, which is left out, narrows the band gap by 0.16 eV, and may move the onsets by as much.", "The onsets share the error of HSE06's gap. In our tests on crystals other than halides to which it gave 4 to 6 eV, HSE06 missed 14 measured band gaps by 0.4 eV on average, nearly always too narrow, and 28 edges of absorption by as much, either way."]}, "run_times": {"this_property": ["HSE06 single point with band energies (32 atoms, 32 k-points, bands at 4 k-points): 47 s on 16 vCPUs (Intel Xeon).", "r²SCAN+rVV10 single point with independent-particle optics (32 atoms, 72 k-points, 138 bands, k·p interpolation between the k-points): 71 s on 4 vCPUs (Intel Xeon).", "r²SCAN+rVV10 single point with independent-particle optics (32 atoms, 72 k-points, 1 k-point for the optics, 54 empty bands): 32 s on 4 vCPUs (Intel Xeon).", "Together these used 19 vCPU-minutes."]}}